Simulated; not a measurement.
{"formula": "Bi4Si3O12", "space_group": "I-43d", "property": "the elastic constants, and the bulk, shear and Young's moduli, in HSE06+D3", "method": {"name": "small strains in HSE06, starting from the crystal as relaxed in HSE06+D3", "program": "dft", "run_in": "HSE06+D3", "as_run": ["The DFT code strained the relaxed crystal in HSE06+D3. Its stresses are corrected for a coarse k-mesh by runs of r²SCAN+rVV10."], "in_general": "The crystal is relaxed in HSE06, with D3 dispersion if its ground state is in HSE06+D3 or has layers, chains or molecules, and strained slightly along each independent direction, in its magnetic order. Each cell's atoms are relaxed on a coarse k-mesh, and r²SCAN's change of stress on a fine one corrects for that, except in magnetic, correlated or nearly gapless insulators. The moduli are Hill's means at 0 K. The DFT code relaxes the crystal and each strained cell's atoms, and gives the stresses. Our own scripts combine them and fit the constants."}, "notes": ["The DFT code strained the relaxed crystal in HSE06+D3. Its stresses are corrected for a coarse k-mesh by runs of r²SCAN+rVV10."], "structure": {"cell": {"a": 10.202}, "sites": [["Bi", "16c", 0.0823, 0.0823, 0.0823], ["Si", "12a", 0.375, 0, 0.25], ["O", "48e", 0.0376, 0.1188, 0.69]], "relaxed_in": "HSE06+D3", "starting_structure": "a measured one from the Crystallography Open Database"}, "values": {"bulk_modulus_in_HSE06+D3_in_GPa": 73, "shear_modulus_in_HSE06+D3_in_GPa": 59, "Young's_modulus_in_HSE06+D3_in_GPa": 140}, "notes_on_the_results": {"notes": ["Elastic constants in GPa (atoms relaxed under strains of about 1%): C₁₁ = 158, C₁₂ = 30.0, C₄₄ = 56.3.", "A polycrystal, by Hill's mean: bulk modulus 72.7 GPa, shear modulus 59.3 GPa, Young's modulus 140 GPa, Poisson's ratio 0.18.", "Held at the hybrid's lattice and not its own, and with its atoms relaxed, r²SCAN+rVV10 gives a bulk modulus of 79.2 GPa and a shear modulus of 59.3 GPa."]}, "run_times": {"this_calculation": ["r²SCAN+rVV10 relaxation in a fixed cell for the elastic constants, 3 runs (38 atoms, 32 k-points, 6 steps): 52 s to 4.3 min each on 16 vCPUs, summing to 9.3 min.", "HSE06+D3 relaxation in a fixed cell for the elastic constants, 2 runs (38 atoms, 2×2×2 k-mesh, 4 steps): 2.8 to 3.2 min each on 16 vCPUs (AMD EPYC).", "r²SCAN+rVV10 single point for the elastic constants, 2 runs (38 atoms, 2×2×2 k-mesh): 39 to 41 s each on 4 vCPUs (AMD EPYC).", "r²SCAN+rVV10 single point for the elastic constants, 2 runs (38 atoms, 32 k-points): 14 to 48 s each on 16 vCPUs.", "Together these used 4.5 vCPU-hours."]}}